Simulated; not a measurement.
{"formula": "SrAgZn2", "space_group": "R3m", "property": "optical response and colour of a metal", "method": {"name": "r²SCAN", "program": "dft", "known_error": "In our tests on 21 metals, its reflectance near 633 nm missed the measured one by 4 percentage points in the median, but by 19 to 28 in copper, TiN and AuAl₂, and in an earlier test by 38 in VN."}, "notes": ["The spectrum is that of independent particles, without local fields or spin–orbit coupling. The free electrons' damping isn't calculated, but taken as 0.1 eV. The transitions between bands are smeared by 0.1 eV, and their lifetimes, which would smooth peaks and dips, are left out.", "A reflectance is a flat surface's at normal incidence, and the colour is that of its mirror reflection in daylight. They and ε are means over polarisations. The film is free-standing and has that mean ε, and the sunlight is AM1.5G. The sphere is far smaller than the wavelength, and a value for a range is a mean over photon energy. The dip is the lowest clear local minimum from 390 to 750 nm, and its place is only rough.", "r²SCAN puts the filled d bands of Ag too high, so any transitions from them begin too low, in a true metal by some tenths of an eV.", "The lowest plasmon is taken as the first energy at which ε₁ rises through zero with an ε₂ under 2, or under 5 if that zero is sharp. The strongest peak of energy loss can lie far higher."], "values": {"unscreened_plasma_energy_of_free_electrons_eV": 6.18, "least_unscreened_plasma_energy_over_polarisations_eV": 3.54, "polarisation_of_plasmon_and_onset": "across c", "lowest_plasmon_eV": 3.12, "interband_onset_eV": null, "width_of_clear_window_above_plasmon_eV": 0.0, "reflectance_percent": {"450 nm": 59, "550 nm": 65, "633 nm": 65, "650 nm": 67}, "permittivity_at_633_nm": {"ε1": -7.9, "ε2": 7.6}, "dip_in_reflectance": {"wavelength_nm": 390, "reflectance_percent": 25}, "interband_ε2": {"0.5 eV": 33, "0.75 eV": 20, "1 eV": 16, "1.25 eV": 12, "1.5 eV": 8.0, "2 eV": 7.4, "3 eV": 3.4, "5 eV": 2.8}, "plasmonic_quality_−ε1/ε2_at_633_nm": 1.0, "colour_CIELAB": {"L*": 84, "a*": -4, "b*": 6, "C*": 7}, "sunlight_absorbed_by_an_opaque_piece_percent": 29, "daylight_through_a_10_nm_film_percent": 48, "width_of_hyperbolic_range_eV": 0.0, "absorption_of_a_small_sphere_in_water_um2_per_um3": {"400 to 700 nm": 41, "700 to 1350 nm": 4.5}, "mean_interband_ε2_from_800_to_2500_nm": 16}, "structure": {"cell": {"a": 4.464, "c": 16.394}, "sites": [["Sr", "3a", 0, 0, 0], ["Ag", "3a", 0, 0, 0.1952], ["Zn", "3a", 0, 0, 0.4942], ["Zn", "3a", 0, 0, 0.8047]], "relaxed_in": "r²SCAN", "starting_structure": "a calculated one from the Alexandria database"}, "ground_state": {"method": "r²SCAN", "program": "dft", "energy_above_hull_meV_per_atom": 51, "magnetic_order": "none"}, "notes_on_the_results": {"notes": ["The free electrons' plasma energy is 6.18 eV (7.1 across c and 3.5 along c). The plasmon is given for light polarised across c, where the crystal conducts best. With the transitions between bands, the lowest plasmon lies at 3.12 eV, where that polarisation's ε₁ rises through zero and ε₂, with the free electrons' part, is 3.2. With such a loss a zero counts only if its width is under a fifth of its energy, and this one's width is 0.53 eV. By axis, the lowest plasmons are: 3.12 eV across c and none under 8 eV (a zero at 0.76 eV is too damped) along c.", "Up to 8 eV, the mean ε₂ of the transitions between bands has local peaks of 8.6 at 3.6 eV and 3.6 at 5.7 eV. For light polarised across c, the ε₂ of the transitions between bands is already over 1 at 0.3 eV, the lowest energy that is looked at, so no onset is given. It is over 1 at the plasmon, so no clear window, in which it would stay under 1, opens there.", "At 633 nm, by axis, ε is −11 + 7.2i across c and −1.9 + 8.6i along c. Depending on the polarisation, it reflects 74% across c and 45% along c, a contrast of 29 points.", "Between 0.5 and 5 eV, a small sphere of it in water absorbs with its most prominent peak at 2.85 eV, where its cross-section for each volume is 113 μm² per μm³ and ε is −3.5 + 2.0i for the polarisation that absorbs most. The sphere's plasmon needs ε₁ near −3.5 and a small ε₂.", "From 5.40 eV to 6.22 eV, ε₁ is negative for one polarisation and positive for another, and that is the widest of several such stretches. But to count as hyperbolic it has to be larger in size than ε₂ in both, and no such range is 0.05 eV wide. Within that stretch it comes nearest at 5.76 eV, where ε is −1.6 + 3.6i across c and 0.69 + 3.6i along c."]}, "run_times": {"this_property": ["r²SCAN single point with independent-particle optics (4 atoms, 700 k-points, 175-point k-mesh for the optics, 60 bands, k·p interpolation between the k-points): 42 s on 4 vCPUs (AMD EPYC)."]}}